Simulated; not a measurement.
{"material": "amorphous Sn₆₄Ga₂₇Zn₉ oxide", "family": "amorphous oxide semiconductors", "design": {"base": "Sn", "second": "Zn", "second_percent": 9, "third": "Ga", "third_percent": 27, "fourth": null, "fourth_percent": 0}, "nominal_atomic_percent": {"Ga": 9.73, "O": 63.96, "Sn": 23.06, "Zn": 3.24}, "method": "One cell of this glass, which learned potentials quenched from the melt and DFT then relaxed. One cell's values scatter about the glass's. Springs kept the hot anions from pairing. So fast a quench leaves more disorder than a real glass has, and the composition may really crystallise or unmix. VASP then calculated the cells in r²SCAN+rVV10 at one k-point, without spin. A cell counts as relaxed if no force is over 0.15 eV/Å. A learned potential proposes how the ions follow a strain or a field, and directions in which it slides are pinned. That can leave one cell's modulus a fifth too high. The moduli are Voigt's averages, an upper bound. Neighbours are counted within 1.32 times the cation's usual distance to its three nearest anions, and their means are over the cations. The mean bond length averages each kind of bond's median. The formation energy is from the elements' crystals and molecules, whose runs had their own cutoff and k-meshes, with no correction. The electrons' responses are plain r²SCAN's. ε∞ is from our DFT code, by perturbation theory on a 3×3×3 mesh, with the cells as VASP had relaxed them. The ions' part of κ is VASP's, with Born charges from a finite field at one k-point. The spectrum is VASP's, of independent electrons on a 3×3×3 mesh, with the empty bands raised by HSE06's shift. Tauc's line is fitted where α is 30,000 to 200,000 per cm, and no gap is given where it ends well below the cells' lowest transitions. The index is at 633 nm, from our DFT code's ε∞, with that spectrum's dispersion.", "check_against_measurements": {"summary": "Against measurements on dense films and bulk glasses of oxides and oxynitrides, this method's mean error, and its root-mean-square error in a change, were: density 1% low and 5% (45 cases); Young's modulus 18% low and 21% (29 cases); index 1% high and 3% (34 cases); dielectric constant κ 3% low and 37% (76 cases); Tauc gap 13% low and 23% (31 cases, and 1 with no value). Over amorphous materials of all sorts, they were 1% high and 2% for 50 bond lengths, and 1% high and 13% for 53 coordination numbers. No formation energy or thermal conductivity was compared. Those cases had ε∞ from VASP's finite field at one k-point, so the index and κ with our DFT code's ε∞ haven't been compared with measurements.", "properties": {"density": {"bar": "met", "least_change_taken_as_resolved": "12%"}, "Young's modulus": {"bar": "missed, with an error in a change of 21% (23% among films), against a bar of 11% and 64% for predicting no change", "least_change_taken_as_resolved": "26%"}, "refractive index": {"bar": "missed, with an error in a change of 4.1% among films, against a bar of 3.5% and 19% for predicting no change", "least_change_taken_as_resolved": "7%"}, "dielectric constant κ": {"bar": "missed, with an error in a change of 37% (45% among films), against a bar of 15% and 90% for predicting no change", "least_change_taken_as_resolved": "57%"}, "mean bond length": {"bar": "missed, with an error in a change of 2.7% among films, against a bar of 2% and 22% for predicting no change", "least_change_taken_as_resolved": "4%"}, "mean coordination number": {"bar": "missed, with an error in a change of 13% (15% among films), against a bar of 10% and 69% for predicting no change", "least_change_taken_as_resolved": "17%"}}}, "atoms_in_the_cell": {"Ga": 10, "O": 64, "Sn": 23, "Zn": 3}, "density_g_per_cm3": 6.377, "youngs_modulus_gpa": 135.837, "mean_coordination": 5.528, "mean_bond_length_angstrom": 2.027, "formation_energy_ev_per_atom": -1.813, "static_dielectric_constant": 14.877, "refractive_index": 2.105, "bulk_modulus_gpa": 123.955, "shear_modulus_gpa": 51.557, "electronic_dielectric_constant": 4.233, "hse06_gap_between_levels_at_gamma_ev": 2.349, "failures": [], "structure_from_the_learned_potential": {"cubic_cell_side_angstrom": 10.681, "positions_angstrom": {"Ga": [[4.162, 4.698, 0.638], [2.886, 9.61, 1.077], [0.091, 2.835, 7.217], [4.923, 10.591, 6.253], [3.153, 1.435, 8.599], [9.411, 9.394, 8.323], [6.243, 3.244, 3.815], [0.319, 0.24, 2.359], [7.139, 3.159, 10.053], [7.48, 0.89, 6.38]], "O": [[5.161, 4.719, 3.633], [2.771, 5.069, 10.166], [9.647, 0.715, 1.11], [2.098, 5.406, 6.341], [1.088, 7.119, 8.211], [6.791, 1.417, 0.118], [6.749, 6.101, 9.722], [9.144, 1.597, 6.131], [3.516, 3.213, 1.54], [7.589, 10.239, 2.473], [0.169, 9.504, 7.041], [4.687, 6.426, 1.059], [10.319, 5.602, 0.495], [8.123, 9.865, 7.085], [4.343, 10.628, 1.721], [3.916, 3.063, 8.286], [1.257, 3.755, 8.382], [8.624, 3.738, 0.284], [2.398, 3.445, 4.239], [4.192, 6.992, 4.671], [9.106, 9.182, 4.806], [4.144, 10.021, 4.524], [9.123, 6.822, 6.455], [3.694, 10.477, 7.75], [10.641, 9.07, 2.594], [10.414, 3.848, 2.874], [7.2, 7.577, 4.119], [4.153, 1.689, 5.812], [3.259, 8.944, 9.975], [6.803, 2.827, 5.517], [8.938, 0.083, 9.443], [0.966, 1.65, 6.092], [7.982, 3.746, 3.362], [6.056, 1.143, 7.518], [2.639, 8.425, 2.581], [0.295, 9.237, 9.535], [7.055, 3.825, 8.288], [6.694, 6.549, 6.739], [1.449, 10.674, 0.836], [3.993, 6.567, 8.511], [2.907, 8.271, 6.611], [5.608, 3.622, 0.273], [1.58, 10.27, 4.744], [9.799, 5.31, 8.592], [9.966, 1.052, 3.806], [5.678, 1.752, 2.902], [6.549, 10.626, 5.059], [1.098, 7.278, 4.622], [9.696, 6.604, 2.897], [8.826, 7.734, 8.963], [7.173, 6.045, 1.863], [0.845, 2.748, 0.455], [6.389, 9.292, 10.242], [4.085, 0.992, 10.08], [10.171, 4.13, 5.95], [9.932, 2.328, 8.841], [5.651, 8.822, 6.663], [1.358, 7.506, 0.517], [1.729, 1.452, 2.879], [1.508, 0.664, 8.677], [5.664, 8.388, 2.228], [4.541, 4.844, 6.531], [8.434, 8.346, 0.903], [2.098, 5.441, 2.438]], "Sn": [[7.922, 10.441, 0.453], [6.577, 7.462, 0.428], [7.941, 5.898, 8.167], [10.481, 3.945, 9.938], [5.608, 6.602, 3.144], [5.707, 10.29, 3.212], [1.928, 9.217, 8.204], [8.894, 4.966, 1.929], [10.556, 7.2, 9.876], [0.983, 7.116, 2.472], [7.598, 8.295, 5.952], [4.691, 7.051, 6.743], [8.737, 8.472, 2.938], [0.343, 6.296, 6.348], [2.702, 8.582, 4.616], [4.899, 1.806, 0.999], [2.492, 1.511, 4.747], [5.522, 3.094, 7.024], [2.922, 4.866, 8.134], [10.392, 10.646, 5.479], [1.661, 3.452, 2.293], [0.138, 0.808, 10.144], [9.495, 2.934, 4.452]], "Zn": [[4.905, 10.028, 9.354], [3.145, 7.016, 10.382], [3.376, 4.969, 4.765]]}}, "structure_relaxed_by_dft": {"cubic_cell_side_angstrom": 10.657, "positions_angstrom": {"Ga": [[4.146, 4.692, 0.642], [2.866, 9.575, 1.068], [0.039, 2.806, 7.205], [4.92, 10.579, 6.239], [3.098, 1.464, 8.568], [9.388, 9.362, 8.305], [6.221, 3.235, 3.799], [0.322, 0.238, 2.36], [7.135, 3.146, 10.015], [7.468, 0.905, 6.372]], "O": [[5.137, 4.71, 3.599], [2.723, 5.053, 10.16], [9.61, 0.731, 1.124], [2.086, 5.379, 6.349], [1.084, 7.071, 8.251], [6.768, 1.405, 0.103], [6.759, 6.062, 9.698], [9.149, 1.607, 6.154], [3.512, 3.195, 1.548], [7.575, 10.202, 2.466], [0.179, 9.45, 7.024], [4.679, 6.428, 1.038], [10.288, 5.61, 0.462], [8.103, 9.852, 7.069], [4.333, 10.598, 1.701], [3.903, 3.077, 8.261], [1.265, 3.694, 8.362], [8.615, 3.735, 0.28], [2.37, 3.44, 4.25], [4.192, 6.989, 4.663], [9.094, 9.159, 4.797], [4.129, 10.018, 4.521], [9.092, 6.821, 6.43], [3.649, 10.487, 7.7], [10.625, 9.048, 2.593], [10.399, 3.843, 2.858], [7.183, 7.55, 4.11], [4.174, 1.722, 5.773], [3.252, 8.937, 9.929], [6.804, 2.808, 5.504], [8.915, 0.081, 9.421], [0.985, 1.631, 6.104], [7.964, 3.744, 3.347], [6.034, 1.141, 7.515], [2.658, 8.406, 2.599], [0.293, 9.23, 9.53], [7.043, 3.809, 8.243], [6.676, 6.535, 6.722], [1.443, 0.007, 0.825], [4.011, 6.529, 8.516], [2.899, 8.234, 6.621], [5.59, 3.616, 0.247], [1.573, 10.241, 4.738], [9.778, 5.224, 8.477], [9.929, 1.057, 3.809], [5.679, 1.739, 2.88], [6.553, 10.588, 5.044], [1.1, 7.249, 4.635], [9.683, 6.582, 2.882], [8.817, 7.687, 8.942], [7.162, 6.036, 1.854], [0.846, 2.751, 0.453], [6.371, 9.266, 10.204], [4.052, 1.004, 10.041], [10.147, 4.129, 5.917], [9.87, 2.328, 8.849], [5.631, 8.808, 6.669], [1.382, 7.516, 0.56], [1.732, 1.44, 2.882], [1.465, 0.663, 8.655], [5.658, 8.378, 2.22], [4.54, 4.842, 6.492], [8.453, 8.316, 0.878], [2.124, 5.428, 2.446]], "Sn": [[7.902, 10.419, 0.45], [6.577, 7.439, 0.409], [7.933, 5.865, 8.127], [10.479, 3.954, 9.901], [5.59, 6.595, 3.127], [5.691, 10.271, 3.2], [1.929, 9.206, 8.194], [8.877, 4.951, 1.914], [10.537, 7.247, 9.918], [1.004, 7.095, 2.505], [7.573, 8.287, 5.934], [4.682, 7.025, 6.738], [8.722, 8.445, 2.931], [0.32, 6.245, 6.371], [2.697, 8.562, 4.629], [4.882, 1.8, 0.98], [2.487, 1.51, 4.748], [5.499, 3.096, 6.999], [2.896, 4.859, 8.134], [10.371, 10.614, 5.477], [1.665, 3.439, 2.294], [0.121, 0.83, 10.134], [9.473, 2.933, 4.43]], "Zn": [[4.9, 10.038, 9.31], [3.151, 7.006, 10.355], [3.361, 4.966, 4.744]]}}, "run_times": ["melt and quench on the learned potential PET-MAD-S 1.6, 6 runs (100 to 103 atoms): 2,400 to 3,637 s each on 16 vCPUs (AMD EPYC, Intel Xeon).", "r²SCAN response to a field in our DFT code, 4 runs (100 to 102 atoms): 27 to 29 s each on one H100."]}